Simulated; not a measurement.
{"formula": "GaNb4S8", "space_group": "F-43m", "property": "phonon-limited electrical resistivity", "method": {"name": "An attempt at harmonic phonons and their coupling to the electrons by linear response in r²SCAN, without spin–orbit coupling", "program": "dft", "known_error": "In our tests, several metals that have been made had an imaginary phonon in PBEsol, and of the 48 that didn't, three had one in r²SCAN."}, "structure": {"cell": {"a": 10.033}, "sites": [["Ga", "4a", 0, 0, 0], ["Nb", "16e", 0.3949, 0.3949, 0.3949], ["S", "16e", 0.1324, 0.1324, 0.1324], ["S", "16e", 0.6318, 0.6318, 0.6318]], "relaxed_in": "r²SCAN", "starting_structure": "a measured one from the Crystallography Open Database"}, "values": {"resistivity_300K_microohm_cm": null}, "ground_state": {"method": "r²SCAN", "program": "dft", "energy_above_hull_meV_per_atom": 22, "magnetic_order": "none"}, "notes_on_the_results": {"notes": ["No value is given. In r²SCAN it has an imaginary harmonic phonon, of 10.7i meV at q = (0.5, 0.5, 0.5) in the reciprocal axes of the cell that is given. The crystal may distort, or be held by its atoms' own motion, or the functional may be wrong. Over the two modes of that frequency, S has 50% of the atoms' mean square displacement and Nb 49%. Of the mean square motion between S and its nearest neighbours (Ga and Nb), 2% is along the bonds and the rest across them."]}, "run_times": {"this_property": ["r²SCAN single point, 2 runs (13 atoms): 7 s (4×4×4 k-mesh) and 12 s (7×7×7 k-mesh) on 4 vCPUs (AMD EPYC).", "r²SCAN relaxation (13 atoms, 6×6×6 k-mesh, 2 steps): 6 s on 16 vCPUs (AMD EPYC).", "r²SCAN DFPT electron–phonon coupling with its ground state, Boltzmann resistivity and Eliashberg equations, stopped early after an imaginary phonon (13 atoms, 4×4×4 k-mesh, 2×2×2 q-mesh): 91 s on 16 vCPUs (AMD EPYC).", "Together these used 27 vCPU-minutes."]}}